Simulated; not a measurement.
{"formula": "Cu3Au", "space_group": "Pm-3m", "property": "relaxed structure and ground state", "method": {"name": "rev-vdW-DF2", "program": "VASP 6.6.1", "in_general": "The crystal is relaxed with density functional theory in VASP, a plane-wave PAW code, using rev-vdW-DF2, a nonlocal van der Waals functional, with spin. DFT starts from a learned potential's guess (PET-MAD or PET-OMat) where that lies near the starting structure, and from the starting structure too where the guess goes far. A few collinear magnetic orders are tried wherever a moment survives, and the relaxation keeps the starting symmetry unless such an order lowers it. All this is at 0 K, for perfectly ordered crystals, without zero-point energy, spin–orbit coupling or a Hubbard U. VASP gives the energies, forces and stresses, and our own optimiser moves the atoms and the cell, with the stress corrected for the finite cutoff."}, "values": {"volume_Å3_per_atom": 13.27, "density_g_per_cm3": 12.13, "formation_energy_eV_per_atom": -0.044, "band_gap_eV": 0.0, "magnetic_order": "none"}, "structure": {"cell": {"a": 3.758}, "sites": [["Cu", "3c", 0, 0.5, 0.5], ["Au", "1a", 0, 0, 0]], "relaxed_in": "rev-vdW-DF2", "starting_structure": "a measured one from the Crystallography Open Database", "before_relaxation": {"space_group": "Pm-3m", "cell": {"a": 3.74}, "sites": [["Cu", "3c", 0, 0.5, 0.5], ["Au", "1a", 0, 0, 0]]}}, "measured": ["Measured at an unlisted temperature: a = 3.740 Å (Crystal Structures, page 89, 1973; COD 9013496). The relaxed volume is 1.4% larger."], "notes_on_the_results": {"notes": ["Relaxed Cu₃Au: space group Pm-3m, 4 atoms in the primitive cell, 13.27 Å³ per atom, 12.13 g/cm³", "Neighbours: Cu has 8 Cu at 2.66 Å and 4 Au at 2.66 Å [cuboctahedron]. Au has 12 Cu at 2.66 Å [cuboctahedron]. The shortest Au–Au distance is 3.76 Å.", "Formation energy: −0.044 eV per atom, from fcc Cu (space group Fm-3m) and fcc Au (space group Fm-3m).", "Magnetism: no moments. No lower state came from starting with parallel spins.", "Band gap (rev-vdW-DF2): none, so it is a metal. The density of states at the Fermi level, averaged over about 0.1 eV, is 0.27 per eV per atom."]}, "run_times": {"this_calculation": ["VASP, rev-vdW-DF2 single point, 3 runs (4 atoms, light settings): from 15 s (500 k-points) to 32 s (500 k-points, spin-polarised) on 16 vCPUs, summing to 63 s.", "The learned potential PET-OMat, finite-difference Hessian to precondition DFT's relaxation, 2 runs (4 atoms): 9 s each on 4 vCPUs (AMD EPYC).", "VASP, rev-vdW-DF2 relaxation, 2 runs (4 atoms, 3 steps): 47 s (500 k-points) and 1.9 min (2,048 k-points) on 16 vCPUs (AMD EPYC).", "VASP, rev-vdW-DF2 single point with band energies (4 atoms, 864 k-points, bands at 85 k-points): 38 s on 16 vCPUs (Intel Xeon).", "Together these used 71 vCPU-minutes."]}}